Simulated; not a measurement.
{"formula": "Pd3Pb", "space_group": "Pm-3m", "property": "relaxed structure and formation energy", "method": {"name": "r²SCAN", "program": "dft", "known_error": "On alloys and other crystals with few anions or none in our tests, it missed measured formation enthalpies by 0.05 eV per atom and volumes by 1.5% on average. Its competing phases and elements may have used one too. Put on one zero, their energies agreed within 0.13 meV per atom in nine of ten, but about one magnetic run in fifty ended in another state."}, "notes": ["A learned potential took the relaxation's first steps, and DFT finished it. No distortion of lower symmetry was looked for, except any that an order of spins or orbitals brings, so the crystal may be unstable against one.", "The hull is built from a list of measured and predicted phases of these elements, in the same method. Most of those were relaxed by a learned potential and then loosely by DFT, which in a few left the potential's cell as it was.", "In our tests the cohesive energies of 22 transition metals missed by 0.4 eV per atom on average, and a compound carries its elements' errors in proportion.", "Without spin–orbit coupling, which lowers free atoms of Tl, Pb, Bi and Po, the cohesive energy is too high.", "The states at the Fermi level are averaged over about 0.1 eV.", "The formation energy is relative to fcc Pd (ferromagnetic in r²SCAN, unlike the real metal; the moments lower it by about 10 meV per atom) and fcc Pb.", "Our list of phases has no other structure of this formula, so none was compared."], "values": {"formation_energy_eV_per_atom": -0.317, "energy_above_hull_meV_per_atom": 0, "cohesive_energy_eV_per_atom": 4.1, "band_gap_eV": 0.0, "states_at_fermi_level_per_eV_per_atom": 0.17, "unenhanced_sommerfeld_coefficient_mJ_per_K2_per_mol_of_atoms": 0.41, "density_g_per_cm3": 12.96, "volume_Å3_per_atom": 16.87, "magnetic_order": "none", "formation_energy_with_spin_orbit_eV_per_atom": -0.293, "band_gap_with_spin_orbit_eV": 0.0, "states_at_fermi_level_with_spin_orbit_per_eV_per_atom": 0.16, "dimensions_of_bonding": 3, "is_polar": false, "nearest_neighbours_Å": {"Pd–Pb": 2.88, "Pd–Pd": 2.88}, "neighbours": {"Pd": "8 Pd at 2.88 Å and 4 Pb at 2.88 Å [cuboctahedron]", "Pb": "12 Pd at 2.88 Å [cuboctahedron]"}, "lowest_mixture_of_other_formulas": [{"formula": "Pd5Pb2", "space_group": "Cccm", "share_of_atoms": 0.7, "formation_energy_eV_per_atom": -0.273, "structure_is_from": "Alexandria"}, {"formula": "Pd5Pb", "space_group": "Cmme", "share_of_atoms": 0.3, "formation_energy_eV_per_atom": -0.208, "structure_is_by_analogy": true}], "energy_above_that_mixture_meV_per_atom": -64}, "measured": ["Measured at an unlisted temperature: a = 4.014 Å (Zeitschrift für Metallkunde 37, 137, 1946; COD 1538795). Cells that old were often given in kX units, and so may be 0.2% too short. The relaxed volume is 4.3% larger.", "The measured enthalpy of formation is −0.307 ± 0.032 eV per atom, by direct synthesis calorimetry, taken here to be of the form with space group Pm-3m (Meschel et al., Journal of Alloys and Compounds, 2015).", "A measured enthalpy of formation is usually for about 298 K, and from the elements in their standard states. It includes zero-point motion and the heat that the compound and its elements take up from 0 K, which a calculated formation energy leaves out.", "Measured: density 13.32 g/cm³ (zvyagintsevite).", "Measured: density 13.32 g/cm³ (synthetic).", "Measured: formation enthalpy -118.4 kJ/mol, or -0.3068 eV/atom (high-temperature direct synthesis calorimetry).", "Measured: formation enthalpy -118 kJ/mol (give or take 0.032, by direct synthesis calorimetry).", "Measured: volume 16.16 Å³/atom (diffraction)."], "structure": {"cell": {"a": 4.071}, "sites": [["Pd", "3c", 0, 0.5, 0.5], ["Pb", "1a", 0, 0, 0]], "relaxed_in": "r²SCAN", "before_relaxation": {"source": "a measured one from the Crystallography Open Database", "space_group": "Pm-3m", "cell": {"a": 4.014}, "sites": [["Pd", "3c", 0, 0.5, 0.5], ["Pb", "1a", 0, 0, 0]]}}, "notes_on_the_results": {"notes": ["The values with spin–orbit coupling rest on a further run, with no atom moved. All the others leave it out. In our tests on four compounds of Pb, formation energies lay 0.12 eV per atom below measured enthalpies on average without the coupling, and 0.03 below with it. The states vary steeply with energy near the Fermi level, so their average can be far from the density at that level itself.", "The relaxed crystal is itself among the listed phases, one from the Materials Project, and the Materials Project or the COD lists a sample in its space group.", "No lower state came from starting with parallel spins.", "It has no gap, as the valence and conduction bands overlap, by at least 0.63 eV.", "With spin–orbit coupling it has no gap, as the valence and conduction bands overlap by at least 0.53 eV. Without it there is none, as they overlap by at least 0.63 eV. The two overlaps come from different k-points, so a change in them needn't all be the coupling's."]}, "run_times": {"relaxation_and_ground_state": ["r²SCAN single point, 4 runs (4 atoms): from 2 s (500 k-points, light settings) to 3 s (500 k-points, spin-polarised, light settings) on 4 vCPUs (AMD EPYC), summing to 11 s.", "r²SCAN relaxation, 2 runs (4 atoms): 9 s (9×9×9 k-mesh, 5 steps) and 9 s (3,456 k-points, 2 steps) on 4 vCPUs (AMD EPYC).", "r²SCAN single point with band energies, 3 runs (4 atoms, 686 k-points): from 3 s (bands at 17 k-points) to 8 s (bands at 385 k-points) on 4 vCPUs (AMD EPYC), summing to 16 s.", "r²SCAN single point with density of states (4 atoms, 2,048 k-points): 4 s on 4 vCPUs (AMD EPYC).", "r²SCAN+SOC single point with density of states (4 atoms, 2,048 k-points): 10 s on 16 vCPUs (AMD EPYC).", "r²SCAN+SOC single point with band energies (4 atoms, 2,048 k-points, bands at 8 k-points): 11 s on 4 vCPUs (AMD EPYC).", "Together these used 6.7 vCPU-minutes."]}}